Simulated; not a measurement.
{"formula": "GdScGeH", "space_group": "I4/mmm", "property": "plasma frequency and Fermi velocity", "method": {"name": "r²SCAN", "program": "The DFT code and BoltzTraP2 26.3.1", "known_error": "In our tests on 28 metals, its plasma frequencies missed the measured ones by 13% in the median and were mostly too high, most of all in the magnets Fe and FeSn, at 1.7 and 2.6 times the measured."}, "notes": ["BoltzTraP2 interpolated the bands from 198 irreducible k-points. The sums over the Fermi surface are at 300 K, without spin–orbit coupling. The plasma frequency is Drude's, unscreened. All electrons are taken to have one mean free path λ, which isn't calculated. Correlations that make electrons heavier are left out.", "These are the figures of the magnetic order that is given, and can change much with that order.", "The remaining notes are on the crystal's structure and ground state.", "r²SCAN can choose the wrong magnetic order in a metal."], "caution": "The crystal's structure or ground state is in some doubt; see the notes after the results.", "structure": {"cell": {"a": 4.161, "c": 16.494}, "sites": [["Gd", "4e", 0, 0, 0.183], ["Sc", "4c", 0, 0.5, 0], ["Ge", "4e", 0, 0, 0.3854], ["H", "4d", 0, 0.5, 0.25]], "relaxed_in": "r²SCAN", "starting_structure": "a calculated one from the Open Quantum Materials Database"}, "values": {"plasma_frequency_eV": 2.09, "rms_fermi_velocity_1e5_m_per_s": 3.3, "resistivity_times_mean_free_path_1e-16_ohm_m2": 47.4, "lowest_plasma_frequency_eV": 1.7, "highest_plasma_frequency_eV": 2.71, "resistivity_times_mean_free_path_along_best_axis_1e-16_ohm_m2": 38.6, "resistivity_times_mean_free_path_along_worst_axis_1e-16_ohm_m2": 53.5}, "ground_state": {"method": "r²SCAN", "program": "dft", "energy_above_hull_meV_per_atom": 83, "magnetic_order": "antiferromagnetic", "kind_of_order_is_decided_in_this_method": false}, "notes_on_the_results": {"notes": ["The plasma frequency is 1.70 eV in the ab plane and 2.71 along c, with a root mean square of 2.09. On their own k-mesh, these sums have 0.27 states per eV and atom at the Fermi level.", "The resistivity times λ is 53.5 × 10⁻¹⁶ Ω m² in the ab plane and 38.6 along c, with a harmonic mean of 47.4.", "The remaining notes are on the crystal's structure and ground state.", "The magnetic order is undecided, since the lowest states are too close to rank with confidence."]}, "run_times": {"this_property": ["r²SCAN single point with band energies, 5 runs (16 atoms, 288 k-points, spin-polarised): from 33 s (bands at 84 k-points) to 73 s (bands at 320 k-points) on 16 vCPUs (AMD EPYC), summing to 4.2 min.", "BoltzTraP2, band interpolation and Boltzmann transport, 3 runs (16 atoms): from 4 s (19 bands, 40 irreducible k-points) to 6 s (19 bands, 198 irreducible k-points) on 4 vCPUs (AMD EPYC), summing to 14 s.", "Together these used 68 vCPU-minutes."]}}